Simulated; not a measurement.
{"material": "amorphous Ge₃₁Se₆₉", "nominal_atomic_percent": {"Ge": 31.0, "Se": 69.0}, "how_its_cells_were_made": "A learned potential (a NEP) cooled 6 melts of about 100 atoms (starting temperature 1200 K) at 0.7 K/ps, under 0.3 GPa, and another, PET-MAD, annealed them. VASP, in r²SCAN+rVV10 without spin, then relaxed each glass's atoms and volume at 0 K. The melts were cooled under a load, which was chosen to bring six trial glasses near their measured densities. So fast a quench leaves more disorder than a real glass has, and the composition may really crystallise or unmix.", "cells": 6, "density": {"method": "The volume that VASP's r²SCAN+rVV10 gave after the learned potential's quench.", "known_error": "It was about 4% under the measured density in 32 chalcogenide glasses and films.", "g_per_cm3": 4.14}, "thermal_conductivity": {"method": "Calculated by the harmonic theory of Allen and Feldman, in r²SCAN+rVV10 without spin, by our plane-wave PAW DFT code. That relaxed each cell's atoms again at its volume, to 0.003 eV/Å, and found its force constants by perturbation theory, at 300 eV and Γ. They were interpolated to 4×4×4 wavevectors, with the long-ranged forces of the Born charges. A mode's diffusivity sums its couplings to the others by the heat flux, and we gave that sum's delta function a Gaussian's standard deviation of 0.4 to 0.41 meV, which is four spacings of the lower half of the modes. The modes have Bose–Einstein statistics, and the structure is frozen at every temperature. Anharmonicity, the long free paths of sound waves, any electrons' heat and a film's interfaces are left out.", "known_error": "It usually reads low, and it failed its check on changes. For about 35 chalcogenide glasses and films at room temperature, it gave a median of about 0.75 of the measured value, and 0.6 to 1.15 for eight in ten. Most bulk selenides read about 0.7, as did Ge₂Sb₂Te₅, the best-measured film, while one laboratory's films and two Te-rich glasses mostly read high. It followed the changes among bulk Ge–Ga–Se glasses, but among like tellurides it did worse than assuming none. Other temperatures are unchecked, and many such glasses soften or crystallise below 600 K.", "numerical_tests": "In tests on about ten chalcogenide cells, another k-point moved the value at 300 K by up to 4%, and the recommended 500 eV by about 1% at most. Leaving out the Born charges' forces lowered it by 2 to 6%. VASP's force constants, with our own sum, gave 7% more in one cell. Twice the atoms moved GeSe₂'s by −1 ± 3%.", "at_300_k_w_per_m_k": 0.153, "its_standard_error_over_the_cells": 0.004, "by_cell_at_300_k_w_per_m_k": {"1": 0.161, "2": 0.146, "3": 0.145, "4": 0.146, "5": 0.167, "6": 0.151}, "thermal_diffusivity_at_300_k_mm2_per_s": 0.121, "by_temperature_w_per_m_k": {"100 K": 0.132, "150 K": 0.143, "200 K": 0.148, "250 K": 0.151, "300 K": 0.153, "400 K": 0.154, "500 K": 0.155, "600 K": 0.156}}, "minimum_thermal_conductivity": {"method": "Cahill and Pohl's formula, for comparison, with the speeds of sound from Voigt's averages of VASP's r²SCAN+rVV10 elastic constants. For those a learned potential proposed how the ions follow a strain.", "known_error": "It reads high. For about 35 chalcogenides, the value at 300 K was a median 1.3 times the measured one, and 1.1 to 2.1 for eight in ten. Such cells' Young's moduli average about 14% under the measured ones, so the speeds are probably a little low.", "longitudinal_and_transverse_speeds_km_per_s": [2.19, 1.21], "at_300_k_w_per_m_k": 0.26, "at_high_temperature_w_per_m_k": 0.26}, "thermodynamics": {"method": "Our harmonic sums over the same r²SCAN+rVV10 modes of our DFT code, at constant volume.", "known_error": "They weren't checked against measurements. They leave out anharmonicity, expansion, the glass transition and the configurational entropy.", "heat_capacity_j_per_g_k": {"100 K": 0.215, "150 K": 0.261, "200 K": 0.284, "250 K": 0.297, "300 K": 0.305, "400 K": 0.313, "500 K": 0.317, "600 K": 0.319}, "vibrational_entropy_at_300_k_j_per_k_and_mole_of_atoms": 39.7, "zero_point_energy_mev_per_atom": 28.8}, "vibrations": {"method": "Our sums over the same harmonic r²SCAN+rVV10 modes and Allen–Feldman diffusivities of our DFT code, with the cells pooled. A participation ratio is 1 where all atoms share a mode's energy equally.", "known_error": "They weren't checked against measurements. In four cells of various glasses, VASP's wavenumbers agreed within about 5 cm⁻¹ (root mean square). So small a cell describes the lowest band poorly, and overstates a localised mode's participation ratio.", "columns": ["per cent of the modes", "their mean diffusivity in mm²/s", "per cent of the conductivity at 300 K", "their mean participation ratio at Γ", "per cent of the infrared intensity at Γ, by the Born charges of every cell"], "by_wavenumber_per_cm": {"0 to 20": [2.5, 0.468, 10.3, 0.4, 0.1], "20 to 40": [7.6, 0.299, 20.0, 0.46, 0.4], "40 to 60": [9.5, 0.214, 17.8, 0.44, 0.9], "60 to 80": [10.6, 0.173, 16.0, 0.47, 1.7], "80 to 100": [10.7, 0.135, 12.5, 0.46, 2.8], "100 to 120": [8.2, 0.104, 7.3, 0.41, 2.8], "120 to 140": [5.0, 0.071, 3.0, 0.31, 1.5], "140 to 160": [2.5, 0.03, 0.6, 0.2, 1.6], "160 to 180": [1.2, 0.009, 0.1, 0.08, 1.7], "180 to 200": [5.4, 0.021, 0.9, 0.15, 3.2], "200 to 220": [4.9, 0.016, 0.6, 0.12, 4.0], "220 to 240": [3.3, 0.012, 0.3, 0.09, 7.9], "240 to 260": [6.1, 0.051, 2.4, 0.2, 32.4], "260 to 280": [7.2, 0.06, 3.3, 0.22, 18.2], "280 to 300": [7.6, 0.048, 2.8, 0.22, 10.8], "300 to 320": [6.5, 0.039, 1.9, 0.18, 8.5], "320 to 340": [1.3, 0.017, 0.2, 0.08, 1.6]}}, "dielectric_response": {"method": "Perturbation theory in r²SCAN+rVV10 by our DFT code, on one shifted k-point, with the ions' part from the harmonic modes at Γ. One soft mode can dominate that part in a cell, so these are medians over every cell.", "known_error": "These weren't checked against measurements, and defect levels in a quenched cell's gap can inflate them. In 99 chalcogenide cells the electronic constant was a median 6% above that of a method in VASP, and the static one 9%. In cells 4 and 6, the program warned that the k-points may be too few for this response.", "electronic_dielectric_constant": 6.23, "static_dielectric_constant": 8.93, "mean_born_charges_e": {"Ge": 2.36, "Se": -1.06}}, "run_times": ["r²SCAN+rVV10 relaxation, perturbation theory with a field and Allen–Feldman sums in our DFT code, 6 runs (100 atoms): 830 to 1,166 s each on 16 vCPUs (AMD EPYC)."]}